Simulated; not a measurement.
{"formula": "IrICl2", "space_group": "P-1", "property": "one free layer's structure and bands, and the energy to peel it off the crystal", "method": {"name": "r²SCAN+rVV10, with HSE06 for the gap that is marked so", "program": "dft", "known_error": "In our tests its exfoliation energies lay within the wide scatter of measurements for three crystals and 35% under the one measurement for a fourth, the gaps of 11 monolayers were on average a fifth narrower than tunnelling spectra give on a substrate (which itself narrows them), and the ionisation energies of three dichalcogenides were within 0.15 eV of the usual values on a substrate, so that with the narrow gaps their affinities came out 0.4 to 0.6 eV too large, while wide-gap BN's ionisation energy was 1.5 eV too small. Those tests were all without HSE06."}, "notes": ["Here k is in the reciprocal vectors of the layer's cell.", "The layer's other figures leave out spin–orbit coupling.", "The shortest contact between the crystal's layers is I–Cl.", "The layer was relaxed with about 14 Å of vacuum between its images, keeping its symmetry, and wasn't tested for distortions or unstable vibrations. Its cell is converged to about 0.3% by its stress, with any steps made between relaxations in fixed cells.", "The space group and the ground state are the bulk crystal's, as are the sizes of the errors in the later notes, though their warnings about the method hold for the layer too.", "The remaining notes are on the crystal's structure and ground state.", "In our tests on compounds of Rh, Ir, Pd, Pt or Au with oxygen or a halogen, the gap in r²SCAN+rVV10 was typically 30 to 50% narrower than HSE06's, which may itself be too wide."], "caution": "Some of these results are doubtful; see the notes after them.", "values": {"exfoliation_energy_meV_per_Å2": 13.8, "exfoliation_energy_meV_per_atom": 59, "exfoliation_energy_from_a_better_stacking_meV_per_Å2": 14.6, "layer_band_gap_eV": 1.88, "layer_gap_is_direct": null, "layer_least_direct_gap_eV": 1.96, "layer_least_direct_gap_at": "a point near k = (0.09, 0.41)", "layer_band_gap_hse06_eV": 2.84, "layer_band_gap_with_spin_orbit_eV": 1.81, "layer_ionisation_energy_eV": 5.85, "layer_electron_affinity_eV": 3.96, "layer_magnetic_order": "none", "layer_thickness_between_outermost_nuclei_Å": 2.96, "layer_strain_when_freed_percent": {"least": -0.3, "greatest": 0.0}, "layer_spacing_in_the_crystal_Å": 6.02, "shortest_contact_between_layers_Å": 3.75}, "structure": {"free_layer": {"layer_group_in_its_standard_setting": "c2/m11", "cell": {"a": 6.108, "b": 6.419, "gamma": 118.41}, "columns": ["element", "x", "y", "height_Å"], "atoms": [["Ir", 0.3292, 0.6583, 0.0], ["Ir", 0.6708, 0.3417, 0.0], ["I", 0.337, 0.0, -1.48], ["I", 0.663, 0.0, 1.48], ["Cl", 0.0005, 0.3611, -1.313], ["Cl", 0.6395, 0.6389, -1.313], ["Cl", 0.3605, 0.3611, 1.313], ["Cl", 0.9995, 0.6389, 1.313]], "relaxed_in": "r²SCAN+rVV10"}, "bulk_crystal": {"cell": {"a": 6.113, "b": 6.42, "c": 7.074, "alpha": 62.83, "beta": 63.56, "gamma": 61.74}, "sites": [["Ir", "2i", 0.1712, 0.1579, 0.0005], ["I", "2i", 0.2473, 0.5853, 0.7572], ["Cl", "2i", 0.0619, 0.785, 0.2194], ["Cl", "2i", 0.427, 0.0665, 0.2167]], "relaxed_in": "r²SCAN+rVV10", "starting_structure": "a calculated one from the Open Quantum Materials Database"}}, "ground_state": {"method": "r²SCAN+rVV10", "program": "dft", "energy_above_hull_meV_per_atom": 12, "magnetic_order": "none"}, "notes_on_the_results": {"notes": ["By an estimate from runs of rigid layers, the crystal would gain 0.8 meV/Å² by sliding its layers to another stacking.", "The layer's gap comes out indirect, with its valence top at k = (0, 0.5) and its conduction bottom at a point near k = (0.22, 0.22), but by under 0.1 eV, too little for the method to settle.", "In HSE06, by the DFT code, at the same positions and without spin–orbit coupling, the layer's gap is 2.84 eV, direct or nearly so. The crystal's gap in HSE06 is 2.63 eV.", "In the DFT code's r²SCAN+rVV10, the layer's gap is 1.81 eV with spin–orbit coupling and 1.88 eV without."]}, "run_times": {"this_property": ["r²SCAN+rVV10 single point, 10 runs (8 atoms): from 7 s to 23 s (both of those: 80 k-points) on 4 vCPUs, summing to 2.3 min.", "r²SCAN+rVV10 relaxation in a fixed cell, 5 runs (8 atoms, 16 k-points, cell with vacuum): from 8 s (5 steps) to 11 s (4 steps) on 16 vCPUs (Intel Xeon), summing to 45 s.", "r²SCAN+rVV10 single point with band energies, 6 runs (8 atoms, 16 k-points, cell with vacuum): from 9 s (bands at 34 k-points) to 21 s (bands at 45 k-points) on 16 vCPUs, summing to 91 s.", "r²SCAN+rVV10 single point with band energies, 2 runs (8 atoms, 16 k-points, bands at 15 k-points, cell with vacuum): 18 to 21 s each on 4 vCPUs (Intel Xeon).", "HSE06 single point with band energies (8 atoms, 24 k-points, bands at 3 k-points, cell with vacuum): 13 s on 32 vCPUs (AMD EPYC).", "HSE06 single point with band energies (8 atoms, 60 k-points, bands at 8 k-points): 26 s on 16 vCPUs (Intel Xeon).", "r²SCAN+rVV10+SOC single point with band energies (8 atoms, 12 k-points, bands at 13 k-points, cell with vacuum): 7 s on 16 vCPUs (AMD EPYC).", "Together these used 64 vCPU-minutes."]}}